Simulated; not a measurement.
{"formula": "HfO2", "space_group": "Pca2_1", "property": "core-level binding energy in X-ray photoemission", "of": {"line": "O 1s"}, "method": {"name": "HSE06 without the valence electrons' spin–orbit coupling, with a core electron taken out of one atom in a supercell of 48 atoms, and the valence electrons relaxed (ΔSCF)", "program": "dft", "known_error": "In our tests without moments, this calculation in HSE06 missed 25 measured lines of B to Ti by 0.45 eV on average, mostly on the low side."}, "notes": ["The hole leaves the supercell charged. The DFT code adds 0.55 eV for its periodic images, with the electrons' permittivity of 4.6 to 4.8 that it gives in r²SCAN.", "Counted from the valence band's top, an energy tells as much of that top as of the atom's charge, and a spectrum that is counted from the Fermi level would lie higher.", "The sites of O are numbered as the structure lists them, and a value without a site is the mean over its atoms.", "The energies are the calculation's own, with no measured line to set their scale. In the supercell, the DFT code's search for a lower state of the electrons was off. Satellites, vibrations and surfaces are left out.", "The remaining notes are on the crystal's structure and ground state.", "The gap in r²SCAN is typically 20 to 30% too narrow, by our tests."], "structure": {"cell": {"a": 5.247, "b": 5.031, "c": 5.06}, "sites": [["Hf", "4a", 0.0325, 0.233, 0], ["O", "4a", 0.133, 0.43, 0.3602], ["O", "4a", 0.2321, 0.9611, 0.7499]], "relaxed_in": "r²SCAN", "starting_structure": "a calculated one from the Materials Project"}, "values": {"binding_energy_from_the_valence_band_top_eV": 526.6, "binding_energy_from_the_valence_band_top_by_site_eV": {"O1": 526.38, "O2": 526.82}, "counted_from": "the valence band's top"}, "ground_state": {"method": "r²SCAN", "program": "dft", "energy_above_hull_meV_per_atom": 20, "magnetic_order": "none"}, "notes_on_the_results": {"notes": ["The same calculation in plain r²SCAN gives a mean of 528.02 eV. Part of that difference is the core's own, and alike in all of the element's crystals.", "The remaining notes are on the crystal's structure and ground state.", "The crystal lies 20 meV per atom above another structure of this formula, a measured one (COD 1528988) in space group P2_1/c."]}, "run_times": {"this_property": ["HSE06 single point (12 atoms, 32 k-points): 16 s on 16 vCPUs (AMD EPYC).", "r²SCAN DFPT permittivity and Born charges with their ground state (12 atoms, 96 k-points, further k-points of its own for the field's response): 10 s on 16 vCPUs (AMD EPYC).", "pydefect, image-charge correction: 2 s on 4 vCPUs (AMD EPYC).", "HSE06 ΔSCF core-level binding energy from a ground state and a spin-polarised core-hole run, 2 runs (48 atoms, 2×2×2 k-mesh): 26 min each on 16 vCPUs (AMD EPYC).", "r²SCAN single point (12 atoms, 32 k-points): 7 s on 4 vCPUs (AMD EPYC).", "r²SCAN ΔSCF core-level binding energy from a ground state and a spin-polarised core-hole run, 2 runs (48 atoms, 2×2×2 k-mesh): 47 to 49 s each on 16 vCPUs (AMD EPYC).", "Together these used 14 vCPU-hours."]}}